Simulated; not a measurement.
{"formula": "Ce2US6", "space_group": "Immm", "property": "orbital make-up of the electronic states", "method": {"name": "r²SCAN, with Löwdin's projections of the states", "program": "our DFT code", "known_error": "In our tests on 61 crystals, our DFT code and VASP agreed within 0.05 eV on a centre and 1 point on a share nine times in ten, but another choice of orbitals often changes a share by 10 to 60% of itself, and typically moves a centre by 0.1 eV, or by 0.3 for an early metal's d and 0.7 for a metal's p."}, "notes": ["Our DFT code projects the states on free atoms' orbitals, made orthogonal by Löwdin's method, and our own script averages over energy, so counts and shares are approximate.", "A shell's centre is the mean energy of the middle 80% of its filled states, over all its element's atoms, and its marks are the means around their 10% and 90% points. Its count includes its share of the bonds, so a formally empty shell has one too.", "In reality the 5f states of U are much changed by spin–orbit coupling and by correlation, which are left out, so their figures are only a rough guide.", "The shares of the highest filled and the lowest empty state are means over any states that are degenerate with them. Those within 0.3 eV can differ, since a flatter band nearby can outweigh that state.", "The rest of the states lies in shells that aren't named, such as most elements' outer s, or in no orbital, as between the atoms. Most metals' empty p shells aren't projected on, so their neighbours' counts and shares take in part of that weight.", "The d shells of Ce and U are wide enough to take in part of the neighbours' states, so their weight in the filled states can be too high.", "These states are calculated without spin–orbit coupling, which would split Ce 4f.", "The remaining notes are on the crystal's structure and ground state.", "r²SCAN leaves the 4f electron of trivalent Ce at the Fermi level, which can make an insulator a metal. A partly filled 4f shell has several states in r²SCAN, and a calculation can end in one that is up to 0.1 eV per atom above the lowest.", "A partly filled 5f shell has several states in r²SCAN, and a calculation can end in one that is up to 0.1 eV per atom above the lowest, with another gap and another ranking of the magnetic orders.", "The ground state's moments on uranium are the spins alone, without the orbital moments that spin–orbit coupling brings. The real moments on uranium, and their order, may be quite different, or they may vanish.", "r²SCAN puts the filled 5f levels of uranium too high and the empty ones too low, so the real gap may be much wider than r²SCAN's.", "r²SCAN can choose the wrong magnetic order, or give one to a crystal that really has none."], "caution": "The crystal's structure or ground state is in some doubt; see the notes after the results.", "structure": {"cell": {"a": 4.69, "b": 6.535, "c": 13.709}, "sites": [["Ce", "4i", 0, 0, 0.3348], ["U", "2a", 0, 0, 0], ["S", "4h", 0, 0.2568, 0.5], ["S", "8l", 0, 0.2492, 0.1641]], "relaxed_in": "r²SCAN", "starting_structure": "a calculated one from the Alexandria database"}, "values": {"filled_shells": {"Ce 5d": {"electrons_per_atom": 2.0, "centre_eV": null, "lower_mark_eV": null, "upper_mark_eV": -1.3}, "Ce 4f": {"electrons_per_atom": 1.1, "centre_eV": -1.37, "lower_mark_eV": -2.8, "upper_mark_eV": -0.2}, "U 6d": {"electrons_per_atom": 2.3, "centre_eV": null, "lower_mark_eV": null, "upper_mark_eV": -1.6}, "U 5f": {"electrons_per_atom": 2.9, "centre_eV": -0.93, "lower_mark_eV": -2.8, "upper_mark_eV": 0.0}, "S 3p": {"electrons_per_atom": 4.4, "centre_eV": -2.65, "lower_mark_eV": -4.2, "upper_mark_eV": -1.1}}, "shares_within_0.3_eV_of_the_valence_band_top_percent": {"U 5f": 66, "Ce 4f": 16, "S 3p": 14, "Ce 5d": 2, "the rest": 1}, "shares_within_0.3_eV_of_the_conduction_band_bottom_percent": {"Ce 4f": 94, "U 5f": 2, "S 3p": 2, "Ce 5d": 1, "the rest": 1}, "shares_of_the_highest_filled_state_percent": {"U 5f": 64, "S 3p": 20, "Ce 4f": 10, "Ce 5d": 4, "the rest": 2}, "shares_of_the_lowest_empty_state_percent": {"Ce 4f": 96, "U 5f": 2, "U 6d": 1, "the rest": 1}}, "ground_state": {"method": "r²SCAN", "program": "our DFT code", "energy_above_hull_meV_per_atom": 41, "magnetic_order": "antiferromagnetic"}, "notes_on_the_results": {"notes": ["Part of Ce 5d lies far down, among the s bands, which pull its lower mark down to −12.2 eV, and can pull its centre too, which comes out at −4.33 eV, so neither is given as a value.", "Part of U 6d lies far down, among the s bands, which pull its lower mark down to −12.3 eV, and can pull its centre too, which comes out at −5.05 eV, so neither is given as a value.", "Energies are from the valence-band top, and states are counted down to −12 eV, or −17 for Ce 5d, U 6d and S 3p. A shell may have gaps between its marks, so its centre is a mean and needn't be a level. Weight in a distant band can pull a mark far out, and the centre too.", "The remaining notes are on the crystal's structure and ground state.", "Relaxing the crystal in its magnetic order failed or led to another order, so its structure is not its own minimum.", "Its Ce comes out tetravalent, with no moment, which is doubtful in a compound without N, O, F or Cl: in our tests Ce was trivalent in all 30 such compounds that had a gap and a measured structure, though most of their formulas ask for that. So the real crystal, if it exists, may have moments on Ce, and then a narrower gap or none, whatever the method's usual error."]}, "run_times": {"this_property": ["Our DFT code, r²SCAN single point with density of states (18 atoms, 100 k-points, 648-point k-mesh for the density of states, spin-polarised): 10 min on 16 vCPUs (Intel Xeon)."]}}